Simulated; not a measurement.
{"formula": "Rh2ZnGe", "space_group": "Fm-3m", "property": "surface energy and work function", "of": {"face": "(1 1 1)", "terminations": ["half a plane of Rh, with Ge at 0.87 Å beneath it as cut", "half a plane of Rh, with Zn at 0.86 Å beneath it as cut"]}, "method": {"name": "r²SCAN on a slab", "program": "dft", "known_error": "In our r²SCAN tests, work functions were 0.2 eV too low on average and up to 0.7 (37 faces of 16 crystals), and five elements' mean surface energies within 21% of measurement; compounds' are untested."}, "notes": ["The surface stress is rough: in our test on one face of a metal, it went from 0.8 to 1.9 N/m with the mesh and the thickness.", "The cut leaves half of one plane on each side, and a face that ends in a whole plane can have very different values.", "The cut breaks 19.3 Rh–Ge (2.60 Å), 19.3 Rh–Rh (3.00 Å) and 19.3 Rh–Zn (2.60 Å) bonds per nm², besides 19.3 Zn–Ge (3.00 Å) contacts, for the two new faces together.", "The slab's two sides differ, so its energy and stress are their means, and any pair of numbers is in the order of the terminations.", "The slab is bare and stoichiometric. A learned potential (PET-OMat) chose its cut and starting positions, from which r²SCAN relaxed it, with its middle held. A reconstruction may have been missed, and no other thickness was tried."], "values": {"mean_surface_energy_J_per_m2": 1.52, "work_function_eV": [4.67, 4.52], "mean_tensile_surface_stress_averaged_over_directions_N_per_m": 2.5, "outer_atoms_move_out_from_slab_middle_A": [{"Rh": -0.31}, {"Rh": -0.36}]}, "structure": {"cell": {"a": 5.995}, "sites": [["Rh", "8c", 0.25, 0.25, 0.25], ["Zn", "4a", 0, 0, 0], ["Ge", "4b", 0.5, 0.5, 0.5]], "relaxed_in": "r²SCAN", "starting_structure": "a calculated one from the Materials Project", "slab": {"atoms": 32, "thickness_A": 13.8, "surface_cell": {"a": 4.24, "b": 7.34, "gamma": 90.0}}}, "ground_state": {"method": "r²SCAN", "program": "dft", "energy_above_hull_meV_per_atom": 49, "magnetic_order": "none"}, "notes_on_the_results": {"notes": ["Another cut of this face gives 1.58 J/m², as the mean of its two sides.", "Another cut of this face gives 1.49 J/m²."]}, "run_times": {"this_property": ["The learned potential PET-OMat, first guess at the structure, which DFT may not use (4 atoms): 10 s on 4 vCPUs (Intel Xeon).", "The learned potential PET-OMat, screening and relaxations of candidate slabs, 3 runs (at most 112 atoms): from 24 s (1 face) to 78 s (7 faces) on 16 vCPUs, summing to 2.3 min.", "r²SCAN relaxation in a fixed cell, 5 runs (cell with vacuum): from 11 s (16 atoms, 81 k-points, 5 steps) to 43 s (32 atoms, 45 k-points, 5 steps) on 16 vCPUs (AMD EPYC), summing to 2.4 min.", "r²SCAN single point, 5 runs: from 31 s (28 atoms, 130 k-points, cell with vacuum) to 4.2 min (40 atoms, 100 k-points, cell with vacuum) on 16 vCPUs, summing to 7.2 min.", "r²SCAN single point, 4 runs: from 18 s (4 atoms, 3,211 k-points) to 41 s (8 atoms, 2,200 k-points) on 4 vCPUs (AMD EPYC), summing to 2.0 min.", "Together these used 3.3 vCPU-hours.", "These runs were for 5 cuts of its faces together."]}}